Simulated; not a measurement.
{"formula": "Ca2Rh2In", "space_group": "P4/mbm", "property": "relaxed structure and formation energy", "method": {"name": "r²SCAN", "program": "dft", "known_error": "On alloys and other crystals with few anions or none in our tests, it missed measured formation enthalpies by 0.05 eV per atom and volumes by 1.5% on average. Its competing phases and elements may have used any of our builds. Put on one zero, their energies agreed within 0.13 meV per atom in nine of ten, but about one magnetic run in fifty ended in another state."}, "notes": ["A learned potential took the relaxation's first steps, and DFT finished it. No distortion of lower symmetry was looked for, except any that an order of spins or orbitals brings, so the crystal may be unstable against one.", "The hull is built from a list of measured and predicted phases of these elements, in the same method. Most of those were relaxed by a learned potential and then loosely by DFT, which in a few left the potential's cell as it was.", "In our tests the cohesive energies of 22 transition metals missed by 0.4 eV per atom on average, and a compound carries its elements' errors in proportion.", "The states at the Fermi level are averaged over about 0.1 eV.", "The formation energy is relative to fcc Ca, fcc Rh and tetragonal In."], "structure": {"cell": {"a": 6.933, "c": 4.47}, "sites": [["Ca", "4g", 0.1729, 0.6729, 0], ["Rh", "4h", 0.3688, 0.8688, 0.5], ["In", "2b", 0, 0, 0.5]], "relaxed_in": "r²SCAN", "before_relaxation": {"source": "a calculated one from the Open Quantum Materials Database", "space_group": "P4/mbm", "cell": {"a": 6.992, "c": 4.495}, "sites": [["Ca", "4g", 0.172, 0.672, 0], ["Rh", "4h", 0.3679, 0.8679, 0.5], ["In", "2b", 0, 0, 0.5]]}}, "values": {"formation_energy_eV_per_atom": -0.554, "energy_above_hull_meV_per_atom": 20, "cohesive_energy_eV_per_atom": 4.04, "band_gap_eV": 0.0, "states_at_fermi_level_per_eV_per_atom": 0.32, "unenhanced_sommerfeld_coefficient_mJ_per_K2_per_mol_of_atoms": 0.75, "density_g_per_cm3": 6.19, "volume_Å3_per_atom": 21.49, "magnetic_order": "none", "dimensions_of_bonding": 3, "is_polar": false, "nearest_neighbours_Å": {"Rh–Rh": 2.57, "Rh–In": 2.71, "Ca–Rh": 2.95}, "neighbours": {"Ca": "6 Rh (2 at 2.95 and 4 at 3.09 Å), 5 Ca (1 at 3.39 and 4 at 3.63 Å) and 4 In at 3.40 Å", "Rh": "1 Rh at 2.57 Å, 2 In at 2.71 Å and 6 Ca (2 at 2.95 and 4 at 3.09 Å)", "In": "4 Rh at 2.71 Å and 8 Ca at 3.40 Å [cuboctahedron]"}, "lowest_mixture_of_other_formulas": [{"formula": "Ca3Rh2In2", "space_group": "Pbcm", "share_of_atoms": 0.7, "formation_energy_eV_per_atom": -0.577, "structure_is_from": "Alexandria"}, {"formula": "CaRh2", "space_group": "P6_3/mmc", "share_of_atoms": 0.3, "formation_energy_eV_per_atom": -0.448, "structure_is_by_analogy": true}], "energy_above_that_mixture_meV_per_atom": -16}, "notes_on_the_results": {"notes": ["The crystal lies 20 meV per atom above another structure of this formula, one from OQMD in space group Immm. That structure has a formation energy of −0.573 eV per atom and 21.9 Å³ per atom, and is listed with 5 atoms in its primitive cell. On its own mesh of k-points, that structure's gap is zero in r²SCAN.", "No lower state came from starting with parallel spins."]}, "run_times": {"relaxation_and_ground_state": ["The learned potential PET-MAD, first guess at the structure, which DFT may not use (10 atoms): 11 s on 4 vCPUs (AMD EPYC).", "r²SCAN single point, 5 runs (10 atoms): from 13 s (144 k-points, light settings) to 25 s (48 k-points, spin-polarised) on 4 vCPUs (Intel Xeon), summing to 1.7 min.", "r²SCAN relaxation (10 atoms, 180 k-points, 5 steps): 11 s on 16 vCPUs (Intel Xeon).", "r²SCAN single point with band energies (10 atoms, 192 k-points, bands at 128 k-points): 12 s on 16 vCPUs (Intel Xeon).", "Together these used 14 vCPU-minutes."]}}